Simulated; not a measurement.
{"formula": "SmCo3Ga2", "space_group": "P6/mmm", "property": "Raman spectrum", "method": {"name": "harmonic modes at Γ, from force constants by displacements in r²SCAN", "program": "Our DFT code, with our own scripts for the modes and their symmetries", "known_error": "In our tests on 8 metals, half of 23 measured Raman lines were met within 2.1%, but three were 13 to 15% off."}, "notes": ["The lines' areas aren't calculated.", "Scattering by magnons is left out.", "The k-points can move a metal's low modes far: in our tests a denser mesh raised one by half in one metal, and made a large imaginary one real in another.", "Our tests of these vibrations against measurement had no crystal with a partly filled 4f shell in the core.", "The remaining notes are on the crystal's structure and ground state.", "Sm is calculated as trivalent, with its 4f electrons held in the core, so their moment and levels are left out. Its PAW file is pslibrary's, regenerated with an added f projector that was set by agreement with VASP.", "r²SCAN puts the magnetic metals Cr, Fe and Co too low in energy beside many of their compounds, so one that has been made can seem unstable, most of all where that element is among its competing phases.", "r²SCAN can give a metal moments that are too large, or that the real one lacks, and can choose the wrong order."], "caution": "Some of these results are doubtful; see the notes after them.", "values": {"lines_allowed_by_symmetry": 9, "strongest_line_cm-1": null, "strongest_line_percent_of_area": null, "strongest_line_efficiency_1e-9_per_cm_per_sr": null, "total_efficiency_1e-9_per_cm_per_sr": null, "lines": [{"frequency_cm-1": 69, "symmetry": "E2g", "kinetic_energy_and_motion": "Sm 46%, Ga 45%"}, {"frequency_cm-1": 109, "symmetry": "E1g", "kinetic_energy_and_motion": "Ga 51%, Co 49%"}, {"frequency_cm-1": 132, "symmetry": "E2g", "kinetic_energy_and_motion": "Ga 60%, Sm 32%"}, {"frequency_cm-1": 137, "symmetry": "A1g", "kinetic_energy_and_motion": "Ga 99%"}, {"frequency_cm-1": 151, "symmetry": "E2g", "kinetic_energy_and_motion": "Co 85%, Sm 15%"}, {"frequency_cm-1": 160, "symmetry": "A1g", "kinetic_energy_and_motion": "Co 99%"}, {"frequency_cm-1": 198, "symmetry": "E2g", "kinetic_energy_and_motion": "Ga 61%, Co 32%"}, {"frequency_cm-1": 220, "symmetry": "E2g", "kinetic_energy_and_motion": "Co 67%, Ga 33%"}, {"frequency_cm-1": 270, "symmetry": "E1g", "kinetic_energy_and_motion": "Co 51%, Ga 49%"}], "optical_modes_by_where_symmetry_allows_them": {"Raman": "2A1g + 2E1g + 5E2g", "infrared": "4A2u + 7E1u", "neither Raman nor infrared": "2A2g + 2B1g + 3B1u + B2g + 3B2u + 3E2u"}}, "structure": {"cell": {"a": 8.85, "c": 4.004}, "sites": [["Sm", "1a", 0, 0, 0], ["Sm", "2d", "1/3", "2/3", 0.5], ["Co", "3f", 0.5, 0, 0], ["Co", "6l", 0.184, 0.368, 0], ["Ga", "6k", 0.307, 0, 0.5]], "relaxed_in": "r²SCAN", "starting_structure": "a calculated one from the Materials Project"}, "ground_state": {"method": "r²SCAN", "program": "our DFT code", "energy_above_hull_meV_per_atom": 113, "magnetic_order_without_4f_moments": "antiferromagnetic"}, "notes_on_the_results": {"notes": ["In r²SCAN the crystal has no gap, so any laser would be in resonance.", "A separate calculation of its harmonic spectrum, by frozen waves, found no imaginary mode at its own wavevectors.", "The remaining notes are on the crystal's structure and ground state.", "Another structure of this formula, one built by analogy with a form of CeCo₃Ga₂, in space group P-62m, lies 20 meV per atom below the crystal."]}, "run_times": {"this_property": ["Our DFT code, r²SCAN finite-difference Γ-point phonons with their ground state (36 atoms, 6×6×6 k-mesh, spin-polarised): 8.3 h on 16 vCPUs (Intel Xeon)."]}}